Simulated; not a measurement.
{"formula": "Sr5BiP2", "space_group": "I4/mcm", "property": "electric field gradients and quadrupole couplings", "method": {"name": "r²SCAN+rVV10", "program": "dft", "known_error": "In our tests on 74 crystals, none a known magnet or with a U, 83 quadrupole couplings lay typically 10% from the measured ones, but small ones can be far off, and in four salts with nearly degenerate d orbitals Fe's Mössbauer splittings were mostly 1.6 to 3 times too large."}, "notes": ["The gradients are for atoms at rest. Vzz is the tensor's principal value of largest size. A coupling is the size of eQVzz/h, for the isotope's tabulated quadrupole moment Q (Stone, IAEA, INDC(NDS)-0833, 2021, and for Bi arXiv:2503.19488). A site's number counts its element's sites in the structure's order. The gradients are calculated with harder PAW data than usual, which can change the gradients at elements other than Bi by about a tenth.", "Spin–orbit coupling is left out, which can move the gradients at and beside Bi. In our tests it moved some heavy elements' by next to nothing, and Bi's in Bi₂Se₃ by over half.", "The gradients are those of the magnetic state, whose order, uneven filling of the orbitals or slight distortion can give a site a gradient or an asymmetry that the structure's symmetry forbids. Where it makes a site's atoms differ, the largest is given. An NQR line leaves out the hyperfine field of that order, which would split it.", "The remaining notes are on the crystal's structure and ground state.", "Without spin–orbit coupling, the gap in r²SCAN+rVV10 of a compound of Pb, Bi or Po can be far wider than the real one, as it is in PbTe and Bi₂Te₃.", "r²SCAN+rVV10 can choose the wrong magnetic order, or give one to a crystal that really has none."], "caution": "The crystal's structure or ground state is in some doubt; see the notes after the results.", "structure": {"cell": {"a": 8.441, "c": 14.587}, "sites": [["Sr", "4c", 0, 0, 0], ["Sr", "16l", 0.1507, 0.6507, 0.1312], ["Bi", "4a", 0, 0, 0.25], ["P", "8h", 0.3421, 0.8421, 0]], "relaxed_in": "r²SCAN+rVV10", "starting_structure": "a guess, made by putting other elements into another crystal's structure, and relaxing or resizing it with learned potentials"}, "values": {"sites": {"Sr1": {"Vzz_1e21_V_per_m2": 6.62, "asymmetry": 0.0, "isotope": "87Sr", "quadrupole_coupling_size_MHz": 48.8, "highest_NQR_line_MHz": 8.14}, "Sr2": {"Vzz_1e21_V_per_m2": -2.55, "asymmetry": 0.1, "isotope": "87Sr", "quadrupole_coupling_size_MHz": 18.8, "highest_NQR_line_MHz": 3.14}, "Bi": {"Vzz_1e21_V_per_m2": -6.07, "asymmetry": 0.0, "Vzz_axis": "along c (towards a neighbouring Sr)", "isotope": "209Bi", "quadrupole_coupling_size_MHz": 61.9, "highest_NQR_line_MHz": 10.3}, "P": {"Vzz_1e21_V_per_m2": -1.82, "asymmetry": 0.26}}}, "ground_state": {"method": "r²SCAN+rVV10", "program": "dft", "energy_above_hull_meV_per_atom": 0, "magnetic_order": "ferromagnetic", "kind_of_order_is_decided_in_this_method": false}, "notes_on_the_results": {"notes": ["By Löwdin's projections, Bi's p orbital along the axis of Vzz holds 1.32 electrons, and the two across it 1.32 each on average. These counts move charge from anions to cations, so they compare only between sites with like neighbours, and to about 0.03 electron. In our tests an imbalance of under 0.2 electron followed the gradient poorly.", "The remaining notes are on the crystal's structure and ground state.", "The magnetic order is undecided, since a rougher run with opposed spins, which are slight within the atomic spheres, ended near or below parallel spins and wasn't followed up."]}, "run_times": {"this_property": ["r²SCAN+rVV10 single point with electric field gradients (16 atoms, 75 k-points, spin-polarised, 800 eV cutoff): 69 s on 16 vCPUs (AMD EPYC).", "r²SCAN+rVV10 single point (16 atoms, 75 k-points, spin-polarised): 33 s on 16 vCPUs (AMD EPYC).", "Together these used 27 vCPU-minutes."]}}